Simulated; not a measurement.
{"material": "Ag(001) on Si-ended CoSi(111) (FeSi structure)", "family": "metal films on silicides and a germanide", "design": {"metal": "Ag(001)", "substrate": "CoSi(111):Si"}, "interface": "Ag(001) on Si-ended CoSi(111) (FeSi structure)", "metal_structure": "fcc", "model": "A clean film on a clean face, at 0 K. It is strained to a common cell with at least six of its atoms to a layer, and never to a smaller one or a multiple of that, even where the two lattices match, so it usually meets the face at many different sites. The work of adhesion is the work to part them, or twice the metal's surface energy if that is less. The contact angle follows from it by the Young–Dupré equation.", "method": "r²SCAN+rVV10 with PAW at 450 eV, in the DFT code. The learned potential PET-MAD searched for the face's reconstruction and the film's placing, and DFT relaxed the lowest that it found, with the ceramic's lower half held and the film's outer layers rigid. There is no dipole correction. Each material's crystal and surface energy, and an insulator's band edges, were calculated once beforehand, and aren't among this design's timed runs.", "check_against_measurements": {"summary": "No measurement of wetting was found for these crystals, so the values are unchecked. On insulating oxides and halides, the same method's changes were 0.73 J/m² off, against 0.84 for predicting none.", "properties": {}}, "known_limit": "The work to part is the strained film's, while the metal's surface energy is the unstrained one. The contact angle, the cap on the work of adhesion and any interface energy therefore mix the two, and may be biased where the strain changes the film's area by over 5%, as it does in this cell. The size of that bias wasn't calculated.", "warnings": ["This face's ending names its highest atoms, or an ionic crystal's highest cation, which needn't make up its whole outer plane."], "work_of_adhesion_J_per_m2": 2.33, "work_to_part_J_per_m2": 2.33, "work_to_part_before_sides_relax_J_per_m2": 2.6, "work_to_part_by_PET_MAD_J_per_m2": 1.88, "given_back_as_sides_relax_J_per_m2": {"film": 0.19, "ceramic": 0.08}, "contact_angle_degrees": 37, "metal_surface_energy_J_per_m2": 1.29, "ceramic_surface_energy_mean_of_both_faces_J_per_m2": 2.83, "first_layer_above_highest_ceramic_atom_angstrom": 1.43, "first_layer_to_nearest_ceramic_atom": {"Ag–Co": {"least_angstrom": 2.52, "mean_angstrom": 2.72, "film_atoms": 15, "film_atoms_near_the_least": 14, "near_means_within_angstrom": 0.35}, "Ag–Si": {"least_angstrom": 2.36, "mean_angstrom": 2.69, "film_atoms": 15, "film_atoms_near_the_least": 10, "near_means_within_angstrom": 0.35}}, "in_the_top_angstrom_of_a_cell_of_the_bare_face": "1 Si and 3 Co", "area_angstrom2": 132.7, "film_principal_strains": [0.052, 0.0123], "angle_as_laid_between_film_shortest_in_plane_bond_and_face_shortest_repeat_degrees": 13.9, "k_mesh": [3, 3, 1], "crystals": ["CoSi is indexed in P213, with a = 4.376 Å, as DFT relaxed it. It started from the Crystallography Open Database's entry 1010036, which PET-MAD relaxed first."], "structure_relaxed_by_PET_MAD": {"cell_angstrom": [[12.376, 0.0, 0.0], [6.188, 10.718, 0.0], [0.0, 0.0, 28.22]], "elements": ["Co", "Co", "Co", "Co", "Si", "Si", "Si", "Si", "Si", "Si", "Si", "Si", "Si", "Si", "Si", "Si", "Co", "Co", "Co", "Co", "Co", "Co", "Co", "Co", "Co", "Co", "Co", "Co", "Si", "Si", "Si", "Si", "Co", "Co", "Co", "Co", "Si", "Si", "Si", "Si", "Si", "Si", "Si", "Si", "Si", "Si", "Si", "Si", "Co", "Co", "Co", "Co", "Co", "Co", "Co", "Co", "Co", "Co", "Co", "Co", "Si", "Si", "Si", "Si", "Co", "Co", "Co", "Co", "Si", "Si", "Si", "Si", "Si", "Si", "Si", "Si", "Si", "Si", "Si", "Si", "Co", "Co", "Co", "Co", "Co", "Co", "Co", "Co", "Co", "Co", "Co", "Co", "Si", "Si", "Si", "Si", "Co", "Co", "Co", "Co", "Si", "Si", "Si", "Si", "Si", "Si", "Si", "Si", "Si", "Si", "Si", "Si", "Co", "Co", "Co", "Co", "Co", "Co", "Co", "Co", "Co", "Co", "Co", "Co", "Si", "Si", "Si", "Si", "Ag", "Ag", "Ag", "Ag", "Ag", "Ag", "Ag", "Ag", "Ag", "Ag", "Ag", "Ag", "Ag", "Ag", "Ag", "Ag", "Ag", "Ag", "Ag", "Ag", "Ag", "Ag", "Ag", "Ag", "Ag", "Ag", "Ag", "Ag", "Ag", "Ag", "Ag", "Ag", "Ag", "Ag", "Ag", "Ag", "Ag", "Ag", "Ag", "Ag", "Ag", "Ag", "Ag", "Ag", "Ag", "Ag", "Ag", "Ag", "Ag", "Ag", "Ag", "Ag", "Ag", "Ag", "Ag", "Ag", "Ag", "Ag", "Ag", "Ag"], "positions_angstrom": [[6.187, 3.572, 5.5], [9.281, 8.931, 5.5], [12.375, 3.572, 5.5], [15.469, 8.931, 5.5], [3.705, 0.265, 5.999], [6.799, 5.624, 5.999], [9.893, 0.265, 5.999], [12.987, 5.624, 5.999], [4.104, 3.075, 5.998], [7.198, 8.434, 5.998], [10.292, 3.075, 5.998], [13.386, 8.434, 5.998], [1.471, 2.016, 5.998], [4.565, 7.375, 5.998], [7.659, 2.016, 5.998], [10.753, 7.375, 5.998], [5.493, 1.392, 6.777], [8.587, 6.751, 6.777], [11.681, 1.392, 6.777], [14.775, 6.751, 6.777], [8.422, 4.06, 6.777], [11.516, 9.419, 6.777], [14.61, 4.06, 6.777], [17.704, 9.419, 6.777], [4.648, 5.263, 6.778], [7.742, 10.622, 6.778], [10.836, 5.263, 6.778], [13.93, 10.622, 6.778], [6.188, 3.572, 7.635], [9.282, 8.931, 7.635], [12.376, 3.572, 7.635], [15.47, 8.931, 7.635], [3.094, 1.786, 7.872], [6.188, 7.145, 7.872], [9.282, 1.786, 7.872], [12.376, 7.145, 7.872], [3.674, 3.917, 8.521], [6.769, 9.276, 8.521], [9.863, 3.917, 8.521], [12.957, 9.276, 8.521], [0.957, 1.223, 8.521], [4.052, 6.582, 8.521], [7.146, 1.223, 8.521], [10.24, 6.582, 8.521], [4.649, 0.217, 8.521], [7.743, 5.576, 8.521], [10.837, 0.217, 8.521], [13.931, 5.576, 8.521], [5.541, 4.988, 9.318], [8.635, 10.347, 9.318], [11.729, 4.988, 9.318], [14.823, 10.347, 9.318], [5.286, 2.304, 9.318], [8.38, 7.663, 9.318], [11.474, 2.304, 9.318], [14.568, 7.663, 9.318], [7.737, 3.426, 9.318], [10.831, 8.785, 9.318], [13.925, 3.426, 9.318], [17.019, 8.785, 9.318], [3.094, 1.786, 10.128], [6.188, 7.146, 10.128], [9.282, 1.786, 10.128], [12.376, 7.146, 10.128], [0.0, 0.0, 10.363], [3.094, 5.359, 10.363], [6.188, 0.0, 10.363], [9.282, 5.359, 10.363], [6.764, 2.11, 11.08], [9.862, 7.468, 11.085], [12.951, 2.11, 11.083], [16.049, 7.473, 11.085], [7.171, 4.802, 11.08], [10.261, 10.162, 11.088], [13.347, 4.804, 11.086], [16.449, 10.165, 11.09], [4.63, 3.805, 11.083], [7.731, 9.164, 11.086], [10.817, 3.803, 11.084], [13.915, 9.163, 11.084], [2.428, 3.178, 11.849], [5.532, 8.547, 11.849], [8.616, 3.177, 11.824], [11.709, 8.532, 11.836], [2.22, 0.518, 11.847], [5.319, 5.879, 11.81], [8.401, 0.513, 11.84], [11.489, 5.872, 11.862], [4.627, 1.668, 11.843], [7.735, 7.026, 11.852], [10.82, 1.66, 11.824], [13.911, 7.02, 11.815], [0.018, -0.019, 12.66], [3.076, 5.342, 12.635], [6.182, 0.026, 12.637], [9.298, 5.376, 12.678], [6.182, 3.574, 12.828], [9.292, 8.934, 12.86], [12.371, 3.572, 12.844], [15.466, 8.934, 12.843], [3.685, 0.361, 13.685], [6.777, 5.72, 13.63], [9.821, 0.317, 13.73], [12.926, 5.674, 13.735], [4.065, 3.033, 13.724], [7.173, 8.386, 13.695], [10.235, 2.994, 13.677], [13.327, 8.345, 13.674], [1.566, 2.003, 13.673], [4.633, 7.403, 13.708], [7.722, 2.003, 13.695], [10.836, 7.347, 13.702], [5.552, 1.462, 14.294], [8.639, 6.8, 14.366], [11.713, 1.405, 14.245], [14.809, 6.775, 14.226], [8.338, 4.078, 14.23], [11.478, 9.463, 14.262], [14.552, 4.102, 14.353], [17.651, 9.458, 14.326], [4.653, 5.245, 14.216], [7.784, 10.566, 14.344], [10.833, 5.153, 14.37], [13.888, 10.541, 14.292], [6.18, 3.763, 15.112], [9.462, 8.982, 15.133], [12.419, 3.378, 15.097], [15.354, 8.889, 15.129], [22.827, 2.65, 16.511], [14.603, 2.258, 16.421], [25.129, 5.159, 16.634], [19.043, 2.047, 16.705], [16.45, 4.386, 16.604], [14.927, 6.838, 16.797], [20.985, 4.845, 16.632], [18.504, 6.3, 16.312], [17.036, 8.822, 16.919], [22.908, 6.998, 16.498], [19.869, 8.658, 16.43], [12.429, 0.436, 16.57], [25.196, 8.977, 16.519], [16.776, 0.234, 16.482], [21.183, 0.262, 16.688], [10.64, 0.432, 18.743], [14.667, 0.328, 18.549], [12.636, 2.56, 18.587], [18.846, 0.225, 18.712], [16.742, 2.361, 18.585], [14.672, 4.611, 18.7], [20.97, 2.523, 18.662], [18.822, 4.493, 18.58], [16.895, 6.664, 18.734], [23.01, 4.744, 18.619], [20.817, 6.832, 18.599], [18.863, 8.962, 18.887], [25.0, 6.955, 18.681], [22.898, 8.952, 18.592], [27.146, 8.932, 18.729], [22.977, 2.5, 20.682], [14.726, 2.5, 20.682], [25.04, 4.643, 20.682], [18.852, 2.5, 20.682], [16.789, 4.643, 20.682], [14.726, 6.787, 20.682], [20.914, 4.643, 20.682], [18.852, 6.787, 20.682], [16.789, 8.931, 20.682], [22.977, 6.787, 20.682], [20.914, 8.931, 20.682], [12.663, 0.356, 20.682], [25.04, 8.931, 20.682], [16.789, 0.356, 20.682], [20.914, 0.356, 20.682], [10.601, 0.356, 22.72], [14.726, 0.356, 22.72], [12.663, 2.5, 22.72], [18.852, 0.356, 22.72], [16.789, 2.5, 22.72], [14.726, 4.643, 22.72], [20.914, 2.5, 22.72], [18.852, 4.643, 22.72], [16.789, 6.787, 22.72], [22.977, 4.643, 22.72], [20.914, 6.787, 22.72], [18.852, 8.931, 22.72], [25.04, 6.787, 22.72], [22.977, 8.931, 22.72], [27.102, 8.931, 22.72]]}, "structure_relaxed_by_DFT": {"cell_angstrom": [[12.376, 0.0, 0.0], [6.188, 10.718, 0.0], [0.0, 0.0, 28.22]], "elements": ["Co", "Co", "Co", "Co", "Si", "Si", "Si", "Si", "Si", "Si", "Si", "Si", "Si", "Si", "Si", "Si", "Co", "Co", "Co", "Co", "Co", "Co", "Co", "Co", "Co", "Co", "Co", "Co", "Si", "Si", "Si", "Si", "Co", "Co", "Co", "Co", "Si", "Si", "Si", "Si", "Si", "Si", "Si", "Si", "Si", "Si", "Si", "Si", "Co", "Co", "Co", "Co", "Co", "Co", "Co", "Co", "Co", "Co", "Co", "Co", "Si", "Si", "Si", "Si", "Co", "Co", "Co", "Co", "Si", "Si", "Si", "Si", "Si", "Si", "Si", "Si", "Si", "Si", "Si", "Si", "Co", "Co", "Co", "Co", "Co", "Co", "Co", "Co", "Co", "Co", "Co", "Co", "Si", "Si", "Si", "Si", "Co", "Co", "Co", "Co", "Si", "Si", "Si", "Si", "Si", "Si", "Si", "Si", "Si", "Si", "Si", "Si", "Co", "Co", "Co", "Co", "Co", "Co", "Co", "Co", "Co", "Co", "Co", "Co", "Si", "Si", "Si", "Si", "Ag", "Ag", "Ag", "Ag", "Ag", "Ag", "Ag", "Ag", "Ag", "Ag", "Ag", "Ag", "Ag", "Ag", "Ag", "Ag", "Ag", "Ag", "Ag", "Ag", "Ag", "Ag", "Ag", "Ag", "Ag", "Ag", "Ag", "Ag", "Ag", "Ag", "Ag", "Ag", "Ag", "Ag", "Ag", "Ag", "Ag", "Ag", "Ag", "Ag", "Ag", "Ag", "Ag", "Ag", "Ag", "Ag", "Ag", "Ag", "Ag", "Ag", "Ag", "Ag", "Ag", "Ag", "Ag", "Ag", "Ag", "Ag", "Ag", "Ag"], "positions_angstrom": [[6.187, 3.572, 5.5], [9.281, 8.931, 5.5], [12.375, 3.572, 5.5], [15.469, 8.931, 5.5], [3.705, 0.265, 5.999], [6.799, 5.624, 5.999], [9.893, 0.265, 5.999], [12.987, 5.624, 5.999], [4.104, 3.075, 5.998], [7.198, 8.434, 5.998], [10.292, 3.075, 5.998], [13.386, 8.434, 5.998], [1.471, 2.016, 5.998], [4.565, 7.375, 5.998], [7.659, 2.016, 5.998], [10.753, 7.375, 5.998], [5.493, 1.392, 6.777], [8.587, 6.751, 6.777], [11.681, 1.392, 6.777], [14.775, 6.751, 6.777], [8.422, 4.06, 6.777], [11.516, 9.419, 6.777], [14.61, 4.06, 6.777], [17.704, 9.419, 6.777], [4.648, 5.263, 6.778], [7.742, 10.622, 6.778], [10.836, 5.263, 6.778], [13.93, 10.622, 6.778], [6.188, 3.572, 7.635], [9.282, 8.931, 7.635], [12.376, 3.572, 7.635], [15.47, 8.931, 7.635], [3.094, 1.786, 7.872], [6.188, 7.145, 7.872], [9.282, 1.786, 7.872], [12.376, 7.145, 7.872], [3.674, 3.917, 8.521], [6.769, 9.276, 8.521], [9.863, 3.917, 8.521], [12.957, 9.276, 8.521], [0.957, 1.223, 8.521], [4.052, 6.582, 8.521], [7.146, 1.223, 8.521], [10.24, 6.582, 8.521], [4.649, 0.217, 8.521], [7.743, 5.576, 8.521], [10.837, 0.217, 8.521], [13.931, 5.576, 8.521], [5.541, 4.988, 9.318], [8.635, 10.347, 9.318], [11.729, 4.988, 9.318], [14.823, 10.347, 9.318], [5.286, 2.304, 9.318], [8.38, 7.663, 9.318], [11.474, 2.304, 9.318], [14.568, 7.663, 9.318], [7.737, 3.426, 9.318], [10.831, 8.785, 9.318], [13.925, 3.426, 9.318], [17.019, 8.785, 9.318], [3.094, 1.786, 10.128], [6.188, 7.146, 10.128], [9.282, 1.786, 10.128], [12.376, 7.146, 10.128], [0.0, 0.0, 10.363], [3.094, 5.359, 10.363], [6.188, 0.0, 10.363], [9.282, 5.359, 10.363], [6.774, 2.102, 11.073], [9.867, 7.463, 11.08], [12.956, 2.104, 11.08], [16.059, 7.467, 11.08], [7.174, 4.813, 11.072], [10.261, 10.171, 11.08], [13.347, 4.812, 11.076], [16.452, 10.172, 11.083], [4.621, 3.805, 11.076], [7.725, 9.161, 11.079], [10.81, 3.8, 11.078], [13.907, 9.164, 11.078], [2.426, 3.183, 11.852], [5.537, 8.551, 11.852], [8.618, 3.182, 11.827], [11.708, 8.539, 11.837], [2.218, 0.516, 11.852], [5.315, 5.874, 11.813], [8.402, 0.51, 11.848], [11.49, 5.872, 11.863], [4.633, 1.674, 11.845], [7.738, 7.025, 11.856], [10.823, 1.656, 11.834], [13.919, 7.02, 11.817], [0.021, -0.017, 12.651], [3.074, 5.342, 12.626], [6.177, 0.025, 12.628], [9.296, 5.378, 12.657], [6.187, 3.569, 12.822], [9.293, 8.937, 12.851], [12.368, 3.576, 12.836], [15.466, 8.931, 12.84], [3.685, 0.345, 13.685], [6.782, 5.707, 13.619], [9.825, 0.302, 13.728], [12.923, 5.659, 13.727], [4.074, 3.043, 13.701], [7.193, 8.392, 13.686], [10.248, 2.999, 13.679], [13.335, 8.353, 13.654], [1.55, 2.01, 13.669], [4.627, 7.416, 13.705], [7.716, 2.01, 13.684], [10.82, 7.359, 13.692], [5.538, 1.455, 14.283], [8.637, 6.773, 14.357], [11.708, 1.39, 14.25], [14.792, 6.769, 14.222], [8.354, 4.076, 14.218], [11.491, 9.46, 14.258], [14.562, 4.094, 14.347], [17.678, 9.454, 14.327], [4.652, 5.261, 14.201], [7.782, 10.577, 14.331], [10.816, 5.173, 14.356], [13.882, 10.558, 14.291], [6.175, 3.766, 15.107], [9.472, 8.969, 15.137], [12.404, 3.381, 15.096], [15.326, 8.9, 15.132], [22.854, 2.566, 16.539], [14.638, 2.252, 16.412], [25.128, 5.138, 16.636], [18.981, 2.07, 16.715], [16.4, 4.446, 16.563], [14.87, 6.852, 16.784], [21.052, 4.796, 16.608], [18.563, 6.252, 16.308], [17.031, 8.815, 16.872], [22.909, 6.953, 16.485], [19.866, 8.612, 16.39], [12.478, 0.394, 16.538], [25.155, 8.998, 16.518], [16.783, 0.242, 16.464], [21.101, 0.29, 16.697], [10.636, 0.433, 18.654], [14.681, 0.306, 18.491], [12.654, 2.534, 18.529], [18.834, 0.231, 18.655], [16.731, 2.38, 18.514], [14.669, 4.604, 18.644], [20.955, 2.536, 18.602], [18.828, 4.51, 18.535], [16.888, 6.652, 18.648], [23.026, 4.728, 18.569], [20.82, 6.827, 18.522], [18.853, 8.96, 18.806], [24.996, 6.946, 18.621], [22.914, 8.939, 18.525], [27.133, 8.935, 18.667], [22.973, 2.497, 20.554], [14.722, 2.497, 20.554], [25.035, 4.641, 20.554], [18.847, 2.497, 20.554], [16.785, 4.641, 20.554], [14.722, 6.784, 20.554], [20.91, 4.641, 20.554], [18.847, 6.784, 20.554], [16.785, 8.928, 20.554], [22.973, 6.784, 20.554], [20.91, 8.928, 20.554], [12.659, 0.353, 20.554], [25.035, 8.928, 20.554], [16.784, 0.353, 20.554], [20.91, 0.353, 20.554], [10.596, 0.353, 22.592], [14.722, 0.353, 22.592], [12.659, 2.497, 22.592], [18.847, 0.353, 22.592], [16.785, 2.497, 22.592], [14.722, 4.641, 22.592], [20.91, 2.497, 22.592], [18.847, 4.641, 22.592], [16.785, 6.784, 22.592], [22.973, 4.641, 22.592], [20.91, 6.784, 22.592], [18.847, 8.928, 22.592], [25.035, 6.784, 22.592], [22.973, 8.928, 22.592], [27.098, 8.928, 22.592]]}, "run_times": ["search of a film's placings with PET-MAD (188 atoms): 179 s on 16 vCPUs (AMD EPYC).", "r²SCAN+rVV10 relaxation of a slab (188 atoms): 304 s on 60 vCPUs (AMD EPYC).", "r²SCAN+rVV10 relaxation of a slab, 4 runs (60 to 128 atoms): 157 to 779 s each on 16 vCPUs (AMD EPYC)."]}